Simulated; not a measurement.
{"formula": "ScIr4Ge2", "space_group": "P4_2/mnm", "property": "Mössbauer parameters", "of": {"nucleus": "193Ir"}, "method": {"name": "r²SCAN", "program": "dft", "known_error": "These runs use's own PAW data, which differ from the ground state's."}, "notes": ["Spin–orbit coupling is left out, which can move the gradients at and beside Ir. In our tests it moved some heavy elements' by next to nothing, and Bi's in Bi₂Se₃ by over half."], "structure": {"cell": {"a": 7.592, "c": 3.884}, "sites": [["Sc", "2a", 0, 0, 0], ["Ir", "8i", 0.1642, 0.5727, 0], ["Ge", "4f", 0.2696, 0.2696, 0]], "relaxed_in": "r²SCAN", "starting_structure": "a guess, made by putting other elements into a known structure and scaling its cell"}, "values": {"sites": {"Ir": {"isomer_shift_mm_per_s": -0.44, "quadrupole_splitting_mm_per_s": -2.18, "Vzz_1e21_V_per_m2": -13.7, "asymmetry": 0.43, "Vzz_axis": "at right angles to c (towards a neighbouring Ir)"}}}, "ground_state": {"method": "r²SCAN", "program": "dft", "energy_above_hull_meV_per_atom": 148, "magnetic_order": "none"}, "notes_on_the_results": {"notes": ["The parameters are for atoms at rest. Velocities are for the γ ray of 73 keV. The splitting has the sign of eQVzz, for the ground level's tabulated quadrupole moment Q of +751 mb (Stone, IAEA, INDC(NDS)-0833, 2021).", "By Löwdin's projections in the DFT code, Ir's d orbitals hold 8.04 electrons, and dxy + dx²−y² − (dxz + dyz)/2 − dz² is 0.00, with z along the axis of Vzz. These counts move charge from anions to cations, so they compare only between sites with like neighbours, and to about 0.03 electron. A positive imbalance makes Vzz more positive, but uneven p orbitals, which aren't counted, often outweigh it.", "The isomer shift is against Ir metal, from the density at the nucleus by a straight line that is fitted to the measured shifts of 7 sites. So few sites make the known error itself unsure, and five of them are complex ions, which we calculated in salts of our own choice."]}, "run_times": {"this_property": ["r²SCAN single point with electric field gradients (14 atoms, 792 k-points): 1.8 min on 4 vCPUs (Intel Xeon).", "r²SCAN single point with electric field gradients on a coarser k-mesh as a check (14 atoms, 400 k-points): 29 s on 4 vCPUs (Intel Xeon).", "r²SCAN single point (14 atoms, 400 k-points): 77 s on 4 vCPUs (Intel Xeon).", "Together these used 14 vCPU-minutes."]}}